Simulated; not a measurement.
{"formula": "LaVN3", "space_group": "P1", "property": "Raman spectrum", "method": {"name": "harmonic modes at Γ, from force constants, Born charges and Raman tensors by perturbation theory in r²SCAN, with Placzek's formula for a powder's areas at 532 nm and 300 K, off resonance", "program": "The DFT code, with our own scripts for the modes, their symmetries and their areas", "known_error": "In our tests on 40 insulators, half of 110 measured Raman lines were met within 1.4%, and nine in ten within 7%; the line of largest area was the one that is measured strongest in 8 of 10 crystals (whose spectra we took from memory), and no efficiency was set against a measured one."}, "notes": ["Strongest means of largest area. Widths aren't calculated, and a narrow line may stand taller.", "Only a few kinds of bond are examined in naming a mode's motion, so it may also stretch others.", "Stability away from Γ wasn't calculated."], "caution": "Some of these results are doubtful; see the notes after them.", "structure": {"cell": {"a": 3.616, "b": 5.977, "c": 6.25, "alpha": 106.29, "beta": 96, "gamma": 91}, "sites": [["La", "1a", 0, 0, 0], ["La", "1a", 0.0647, 0.5448, 0.4575], ["V", "1a", 0.5254, 0.5002, 0.9764], ["V", "1a", 0.5897, 0.0312, 0.479], ["N", "1a", -0.0029, 0.4365, 0.036], ["N", "1a", 0.1209, 0.048, 0.6126], ["N", "1a", 0.4158, 0.1611, 0.7761], ["N", "1a", 0.5198, 0.6774, 0.8028], ["N", "1a", 0.5505, 0.7415, 0.2881], ["N", "1a", 0.5533, 0.2165, 0.3125]], "relaxed_in": "r²SCAN", "starting_structure": "a calculated one from the Materials Project"}, "values": {"lines_allowed_by_symmetry": 27, "strongest_line_cm-1": 952, "strongest_line_percent_of_area": 14, "strongest_line_efficiency_1e-9_per_cm_per_sr": 8200, "total_efficiency_1e-9_per_cm_per_sr": 58000, "lines": [{"frequency_cm-1": 72, "symmetry": "A", "area_percent_of_strongest": 7, "kinetic_energy_and_motion": "La 79%"}, {"frequency_cm-1": 91, "symmetry": "A", "area_percent_of_strongest": 7, "kinetic_energy_and_motion": "La 96%"}, {"frequency_cm-1": 128, "symmetry": "A", "area_percent_of_strongest": 41, "kinetic_energy_and_motion": "N 36%, La 36%, V 29%"}, {"frequency_cm-1": 147, "symmetry": "A", "area_percent_of_strongest": 12, "kinetic_energy_and_motion": "La 80%"}, {"frequency_cm-1": 164, "symmetry": "A", "area_percent_of_strongest": 12, "kinetic_energy_and_motion": "La 36%, N 33%, V 30%"}, {"frequency_cm-1": 184, "symmetry": "A", "area_percent_of_strongest": 23, "kinetic_energy_and_motion": "V 39%, N 34%, La 27%"}, {"frequency_cm-1": 216, "symmetry": "A", "area_percent_of_strongest": 32, "kinetic_energy_and_motion": "N 46%, V 29%, La 25%"}, {"frequency_cm-1": 227, "symmetry": "A", "area_percent_of_strongest": 15, "kinetic_energy_and_motion": "N 42%, V 40%, La 18%"}, {"frequency_cm-1": 242, "symmetry": "A", "area_percent_of_strongest": 18, "kinetic_energy_and_motion": "N 54%, V 35%"}, {"frequency_cm-1": 296, "symmetry": "A", "area_percent_of_strongest": 54, "kinetic_energy_and_motion": "V 55%, N 40%"}, {"frequency_cm-1": 303, "symmetry": "A", "area_percent_of_strongest": 29, "kinetic_energy_and_motion": "N 74%, V 24%"}, {"frequency_cm-1": 344, "symmetry": "A", "area_percent_of_strongest": 19, "kinetic_energy_and_motion": "N 92%"}, {"frequency_cm-1": 355, "symmetry": "A", "area_percent_of_strongest": 10, "kinetic_energy_and_motion": "N 87%"}, {"frequency_cm-1": 373, "symmetry": "A", "area_percent_of_strongest": 13, "kinetic_energy_and_motion": "N 77%, V 21%"}, {"frequency_cm-1": 405, "symmetry": "A", "area_percent_of_strongest": 23, "kinetic_energy_and_motion": "N 93%"}, {"frequency_cm-1": 419, "symmetry": "A", "area_percent_of_strongest": 55, "kinetic_energy_and_motion": "N 86%"}, {"frequency_cm-1": 441, "symmetry": "A", "area_percent_of_strongest": 21, "kinetic_energy_and_motion": "N 87%"}, {"frequency_cm-1": 472, "symmetry": "A", "area_percent_of_strongest": 8, "kinetic_energy_and_motion": "N 75%, V 25%"}, {"frequency_cm-1": 492, "symmetry": "A", "area_percent_of_strongest": 20, "kinetic_energy_and_motion": "N 83%, V 17%"}, {"frequency_cm-1": 526, "symmetry": "A", "area_percent_of_strongest": 16, "kinetic_energy_and_motion": "N 87%"}, {"frequency_cm-1": 584, "symmetry": "A", "area_percent_of_strongest": 31, "kinetic_energy_and_motion": "N 82%, V 18%; stretches V–N"}, {"frequency_cm-1": 603, "symmetry": "A", "area_percent_of_strongest": 33, "kinetic_energy_and_motion": "N 83%, V 17%; stretches V–N"}, {"frequency_cm-1": 647, "symmetry": "A", "area_percent_of_strongest": 44, "kinetic_energy_and_motion": "N 89%; stretches V–N"}, {"frequency_cm-1": 731, "symmetry": "A", "area_percent_of_strongest": 10, "kinetic_energy_and_motion": "N 75%, V 25%; stretches V–N"}, {"frequency_cm-1": 842, "symmetry": "A", "area_percent_of_strongest": 31, "kinetic_energy_and_motion": "N 82%, V 18%; stretches V–N"}, {"frequency_cm-1": 855, "symmetry": "A", "area_percent_of_strongest": 20, "kinetic_energy_and_motion": "N 86%; stretches V–N"}, {"frequency_cm-1": 952, "symmetry": "A", "area_percent_of_strongest": 100, "kinetic_energy_and_motion": "N 99%; stretches N–N"}], "optical_modes_by_where_symmetry_allows_them": {"Raman and infrared": "27A"}, "mean_electronic_permittivity": 10.38}, "ground_state": {"method": "r²SCAN", "program": "dft", "energy_above_hull_meV_per_atom": 52, "magnetic_order": "none"}, "notes_on_the_results": {"notes": ["In the vibration at 952 cm⁻¹, with the largest move of an atom taken as 0.1 Å, the first-order changes of length include +0.19 Å for N–N (1.41 Å long), −0.10 to +0.06 Å for V–N (1.71 to 2.03 Å long, and changing most at 2.00) and −0.06 to +0.02 Å for La–N (2.50 to 2.89 Å long, and changing most at 2.75).", "For the three strongest lines, the sites with at least 15% of the kinetic energy are: N2 (50%) and N3 (48%) in the A line at 952 cm⁻¹; N1 (51%) and N5 (20%) in the A line at 419 cm⁻¹; V1 (44%) and N2 (19%) in the A line at 296 cm⁻¹. An element's sites are numbered in the structure's order.", "With a least direct gap of only 1.28 eV in r²SCAN, the Raman strengths are rough, and in our test a gap of 1.2 eV gave ZnO the wrong strongest line. They grow fast as a gap narrows, so any error in the gap shows in them, and a laser of 2.33 eV that is near the real gap, or above it, gives other strengths, by resonance.", "Polar modes are given at their transverse frequencies, with only the Raman area that is scattered within about 15 cm⁻¹ of those. Their longitudinal and oblique waves scatter at other frequencies, up to 957 cm⁻¹, and are left out of the lines, the total and the shares.", "The remaining notes are on the crystal's structure and ground state.", "At its size, the gap in r²SCAN is typically 20 to 40% too narrow, by our tests, and can be under half the real one."]}, "run_times": {"this_property": ["r²SCAN DFPT Γ-point phonons, permittivity and Born charges with their ground state (10 atoms, 200 k-points, further k-points of its own for the field's response): 7 s on one H100 GPU.", "r²SCAN DFPT Raman tensors and χ⁽²⁾ with their ground state (10 atoms, 112 k-points, further k-points of its own for the field's response): 2.3 min on 16 vCPUs (AMD EPYC).", "Together these used 37 vCPU-minutes and 7 s of an H100."]}}